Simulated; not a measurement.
{"formula": "NaCa2ScBr8", "space_group": "P2/m", "property": "Bader charges", "method": {"name": "r²SCAN+rVV10, with Bader's analysis of the density", "program": "our DFT code", "known_error": "In our tests on over 100 crystals, our DFT code's and VASP's mean charges of an element differed by 0.01 e in the median, and by about 0.3 e at most, in perchlorates, where our DFT code's match a calculation with all the electrons."}, "notes": ["Sites are numbered by element in the order of the structure's list, and are given only where an element's atoms differ by 0.05 e or more.", "A Bader charge is not an oxidation state: in a salt it's usually smaller, and in an alloy it also counts how the atoms share the space.", "Our own script averages the atoms' charges, and gives any maximum of the density on a bond between two like atoms of a non-metal or metalloid to those atoms.", "The remaining notes are on the crystal's structure and ground state.", "The gap of a halide in r²SCAN+rVV10 is typically 25 to 35% too narrow, by our tests."], "structure": {"cell": {"a": 6.369, "b": 8.469, "c": 6.769, "beta": 90.1}, "sites": [["Na", "1a", 0, 0, 0], ["Ca", "2l", 0.5, 0.247, 0.5], ["Sc", "1b", 0, 0.5, 0], ["Br", "2m", 0.2574, 0, 0.3407], ["Br", "2n", 0.2423, 0.5, 0.3297], ["Br", "4o", 0.2357, 0.2754, 0.848]], "relaxed_in": "r²SCAN+rVV10", "starting_structure": "a calculated one from the Alexandria database"}, "values": {"mean_charges_e": {"Na": 0.88, "Ca": 1.57, "Sc": 1.95, "Br": -0.75}, "charges_of_unlike_sites_e": {"Br1": -0.79, "Br2": -0.74, "Br3": -0.73}, "mean_basin_volumes_Å3": {"Na": 9.5, "Ca": 13.8, "Sc": 10.5, "Br": 39.5}}, "ground_state": {"method": "r²SCAN+rVV10", "program": "our DFT code", "energy_above_hull_meV_per_atom": 33, "magnetic_order": "none"}, "run_times": {"this_property": ["Our DFT code, r²SCAN+rVV10 single point with Bader charges (12 atoms, 108 k-points): 18 s on 16 vCPUs (Intel Xeon)."]}}